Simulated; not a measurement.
{"formula": "MgGaAlO4", "space_group": "P4_122", "property": "electric field gradients and quadrupole couplings", "method": {"name": "r²SCAN", "program": "dft", "known_error": "In our tests on 74 crystals, 83 quadrupole couplings of various elements lay typically 10% from the measured ones, and within 25% four times in five, though small ones can be far off."}, "notes": ["The gradients are for atoms at rest. Vzz is the tensor's principal value of largest size. A coupling is the size of eQVzz/h, for the isotope's tabulated quadrupole moment Q (Stone, IAEA, INDC(NDS)-0833, 2021). A site's number counts its element's sites in the structure's order.", "The remaining notes are on the crystal's structure and ground state.", "The gap in r²SCAN is typically 20 to 30% too narrow, by our tests."], "caution": "Some of these results are doubtful; see the notes after them.", "structure": {"cell": {"a": 5.774, "c": 8.158}, "sites": [["Mg", "4a", 0, 0.2442, 0], ["Ga", "4b", 0.5, 0.2418, 0], ["Al", "4c", 0.2535, 0.2535, 0.375], ["O", "8d", 0.0036, 0.2579, 0.7477], ["O", "8d", 0.2579, 0.4927, 0.9932]], "relaxed_in": "r²SCAN", "starting_structure": "a calculated one from the Open Quantum Materials Database"}, "values": {"sites": {"Mg": {"Vzz_1e21_V_per_m2": 0.41, "asymmetry": 0.48, "isotope": "25Mg", "quadrupole_coupling_size_MHz": 1.97, "highest_NQR_line_MHz": 0.568}, "Ga": {"Vzz_1e21_V_per_m2": 1.27, "asymmetry": 0.61, "isotope": "69Ga", "quadrupole_coupling_size_MHz": 5.25, "highest_NQR_line_MHz": 2.78}, "Al": {"Vzz_1e21_V_per_m2": -0.67, "asymmetry": 0.85, "Vzz_axis": "at 35° to its shortest bond (to O)", "isotope": "27Al", "quadrupole_coupling_size_MHz": 2.37, "highest_NQR_line_MHz": 0.642}, "O1": {"Vzz_1e21_V_per_m2": 5.66, "asymmetry": 0.54, "isotope": "17O", "quadrupole_coupling_size_MHz": 3.51, "highest_NQR_line_MHz": 1.0}, "O2": {"Vzz_1e21_V_per_m2": -5.0, "asymmetry": 0.79, "isotope": "17O", "quadrupole_coupling_size_MHz": 3.1, "highest_NQR_line_MHz": 0.847}}}, "ground_state": {"method": "r²SCAN", "program": "dft", "energy_above_hull_meV_per_atom": 55, "magnetic_order": "none"}, "notes_on_the_results": {"notes": ["By Löwdin's projections, Al's p orbital along the axis of Vzz holds 0.40 electrons, and the two across it 0.40 each on average. These counts move charge from anions to cations, so they compare only between sites with like neighbours, and to about 0.03 electron. In our tests an imbalance of under 0.2 electron followed the gradient poorly.", "Where the asymmetry is near 1, Vzz's sign and axis say little.", "The remaining notes are on the crystal's structure and ground state.", "The crystal lies 55 meV per atom above another structure of this formula, one from OQMD in space group P4_122 too but with its atoms arranged differently."]}, "run_times": {"this_property": ["r²SCAN single point with electric field gradients (28 atoms, 150 k-points): 31 s on 4 vCPUs (AMD EPYC).", "r²SCAN single point (28 atoms, 150 k-points): 49 s on 4 vCPUs (AMD EPYC).", "Together these used 5.3 vCPU-minutes."]}}